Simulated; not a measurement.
{"formula": "C3H2Cl3N3", "space_group": "P2_1/c", "property": "spin–orbit splittings at the band edges", "method": {"name": "r²SCAN with spin–orbit coupling", "program": "dft", "known_error": "In our tests on 11 semiconductors with no atom heavier than tellurium, r²SCAN's split-off energies were typically 5% under the measured ones (in Carrier and Wei, arXiv:cond-mat/0403409), while its gaps are usually too narrow, and its spin splittings have had only one test against measurement (Sakano et al., arXiv:1205.3005)."}, "notes": ["The bands, and so the gap, were made self-consistent with spin–orbit coupling, with no atom moved.", "The crystal has an inversion, which with time reversal keeps every level twofold, so no band's spins are split.", "Coordinates of k are in the reciprocal axes of the conventional cell.", "The remaining notes are on the crystal's structure and ground state.", "In a crystal of molecules, the gap in r²SCAN+rVV10 was typically 35 to 45% narrower than by G₀W₀ in our tests."], "structure": {"cell": {"a": 5.442, "b": 6.612, "c": 18.139, "beta": 101.03}, "sites": [["C", "4e", 0.0233, 0.2123, 0.3996], ["C", "4e", 0.1915, 0.6904, 0.6567], ["C", "4e", 0.1992, 0.5973, 0.9373], ["H", "4e", 0.1697, 0.0148, 0.938], ["H", "4e", 0.3503, 0.2229, 0.9722], ["N", "4e", 0.0283, 0.0145, 0.3975], ["N", "4e", 0.1871, 0.1678, 0.9404], ["N", "4e", 0.3343, 0.7195, 0.9695], ["Cl", "4e", 0.069, 0.6428, 0.7396], ["Cl", "4e", 0.2882, 0.0422, 0.1224], ["Cl", "4e", 0.4495, 0.6446, 0.1786]], "relaxed_in": "r²SCAN+rVV10", "starting_structure": "a measured one from the Crystallography Open Database"}, "values": {"r²SCAN_gap_without_the_coupling_eV": 3.73, "r²SCAN_gap_with_the_coupling_eV": 3.73, "valence_top_at": "near k = (0, 0.46, 0)", "conduction_bottom_at": "near k = (0, 0.25, 0)", "valence_spin_splitting_meV": 0, "valence_spin_splitting_coefficient_α_eV_Å": 0, "conduction_spin_splitting_meV": 0, "conduction_spin_splitting_coefficient_α_eV_Å": 0}, "ground_state": {"method": "r²SCAN+rVV10", "program": "dft", "energy_above_hull_meV_per_atom": 220, "magnetic_order": "none"}, "notes_on_the_results": {"notes": ["Without the coupling, neither edge is a threefold level that lies clear of the other bands, so no split-off energy is given."]}, "run_times": {"this_property": ["r²SCAN single point (44 atoms, 16 k-points): 17 s on 4 vCPUs (AMD EPYC).", "r²SCAN single point (44 atoms, 70 k-points): 8 s on 16 vCPUs (AMD EPYC).", "r²SCAN single point with band energies, 3 runs (44 atoms, 16 k-points): from 9 s (bands at 9 k-points) to 13 s (bands at 25 k-points) on 16 vCPUs (AMD EPYC), summing to 35 s.", "r²SCAN+SOC single point with band energies (44 atoms, 16 k-points, with a search for the band edges over many further k-points): 25 s on 16 vCPUs (AMD EPYC).", "Together these used 19 vCPU-minutes."]}}